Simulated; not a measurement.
{"formula": "ThP2", "space_group": "Pnma", "property": "electric field gradients and quadrupole couplings", "method": {"name": "r²SCAN", "program": "dft", "known_error": "In our tests on 74 crystals, 83 quadrupole couplings of various elements lay typically 10% from the measured ones, and within 25% four times in five, though small ones can be far off."}, "notes": ["The gradients are for atoms at rest. Vzz is the tensor's principal value of largest size. A coupling is the size of eQVzz/h, for the isotope's tabulated quadrupole moment Q (Stone, IAEA, INDC(NDS)-0833, 2021). A site's number counts its element's sites in the structure's order.", "Spin–orbit coupling is left out, which can move the gradients at and beside Th. In our tests it moved some heavy elements' by next to nothing, and Bi's in Bi₂Se₃ by over half.", "We haven't compared a gradient at Th with measurement, so the known error doesn't cover it.", "The remaining notes are on the crystal's structure and ground state.", "A real form can lie above another if it is made at high pressure or temperature. DFT can also misrank two forms, as r²SCAN puts rutile above anatase, and hcp Co above bcc."], "caution": "Some of these results are doubtful; see the notes after them.", "structure": {"cell": {"a": 7.246, "b": 3.868, "c": 9.422}, "sites": [["Th", "4c", 0.2007, 0.25, 0.1533], ["P", "4c", 0.0825, 0.25, 0.4612], ["P", "4c", 0.1035, 0.25, 0.8396]], "relaxed_in": "r²SCAN", "starting_structure": "a calculated one from the Materials Project"}, "values": {"sites": {"Th": {"Vzz_1e21_V_per_m2": 4.64, "asymmetry": 0.55, "Vzz_axis": "along b", "isotope": "229Th", "quadrupole_coupling_size_MHz": 349, "highest_NQR_line_MHz": 99.4}, "P1": {"Vzz_1e21_V_per_m2": -11.8, "asymmetry": 0.59}, "P2": {"Vzz_1e21_V_per_m2": 2.23, "asymmetry": 0.34}}}, "ground_state": {"method": "r²SCAN", "program": "dft", "energy_above_hull_meV_per_atom": 29, "magnetic_order": "none"}, "notes_on_the_results": {"notes": ["At P1 and P2, a coarser mesh of k-points may change the gradient by up to a quarter, or by 0.04 × 10²¹ V/m² where it is small.", "The remaining notes are on the crystal's structure and ground state.", "Another structure of this formula, one built by analogy with a form of UP₂, in space group I4mm, lies 16 meV per atom below the crystal."]}, "run_times": {"this_property": ["r²SCAN single point with electric field gradients, 2 runs (12 atoms): 6 s (360 k-points) and 12 s (720 k-points) on 16 vCPUs (AMD EPYC)."]}}